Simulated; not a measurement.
{"formula": "CdSbP", "space_group": "C2", "property": "spin–orbit splittings at the band edges", "method": {"name": "r²SCAN with spin–orbit coupling", "program": "dft", "known_error": "In our tests on 11 semiconductors with no atom heavier than tellurium, r²SCAN's split-off energies were typically 5% under the measured ones (in Carrier and Wei, arXiv:cond-mat/0403409), while its gaps are usually too narrow, and its spin splittings have had only one test against measurement (Sakano et al., arXiv:1205.3005)."}, "notes": ["The bands, and so the gap, were made self-consistent with spin–orbit coupling, with no atom moved.", "Coordinates of k are in the reciprocal axes of the conventional cell."], "caution": "The crystal's structure or ground state is in some doubt; see the notes after the results.", "structure": {"cell": {"a": 4.75, "b": 11.494, "c": 6.212, "beta": 111.72}, "sites": [["Cd", "2a", 0, 0, 0], ["Cd", "2b", 0, 0.3053, 0.5], ["Sb", "4c", 0.0273, 0.6653, 0.7815], ["P", "4c", 0.1934, 0.358, 0.1681]], "relaxed_in": "r²SCAN+rVV10", "starting_structure": "a calculated one from the Alexandria database"}, "values": {"r²SCAN_gap_without_the_coupling_eV": 0.48, "r²SCAN_gap_with_the_coupling_eV": 0.47, "valence_top_at": "near k = (0, 0.05, 0.5)", "conduction_bottom_at": "Γ", "valence_spin_splitting_meV": 4, "valence_spin_splitting_coefficient_α_eV_Å": 0.2, "conduction_spin_splitting_meV": 0, "conduction_spin_splitting_coefficient_α_eV_Å": 0.28}, "ground_state": {"method": "r²SCAN+rVV10", "program": "dft", "energy_above_hull_meV_per_atom": 64, "magnetic_order": "none"}, "notes_on_the_results": {"notes": ["Without the coupling, neither edge is a threefold level that lies clear of the other bands, so no split-off energy is given.", "Spins at the valence edge: the band's two branches lie 4.2 meV apart. The edge lies 0.028 Å⁻¹ from the zone-boundary point k = (0, 0, 0.5), where time reversal makes them meet, and 1.0 meV higher than the band there. Near that point they part by 2αk, with a linear coefficient α of 0.20 eV Å roughly along [1 0 2], 0.07 along [0 1 0], and next to nothing at right angles to both. The spins mix Rashba's pattern with a radial one. Their component along any one axis makes up at most 87% of their squared length, with each direction of k weighted by its splitting squared. By the same measure, Rashba's pattern makes up 49%.", "Spins at the conduction edge: the band's two branches lie within 1 meV of each other. Near Γ they part by 2αk, with a linear coefficient α of 0.28 eV Å roughly along [3 0 1] and next to nothing across it. The spins keep mostly to one axis, roughly along [0 0 1]. Their component along it makes up 98% of their squared length, with each direction of k weighted by its splitting squared. By the same measure, Rashba's pattern makes up 60%.", "The remaining notes are on the crystal's structure and ground state.", "In r²SCAN+rVV10, a gap as narrow as this crystal's is often half the real one, or less."]}, "run_times": {"this_property": ["r²SCAN single point, 2 runs (6 atoms): 9 s (60 k-points) and 45 s (240 k-points) on 4 vCPUs.", "r²SCAN single point with band energies, 4 runs (6 atoms, 160 k-points): from 8 s (bands at 20 k-points) to 34 s (bands at 244 k-points) on 4 vCPUs (Intel Xeon), summing to 75 s.", "r²SCAN+SOC single point with band energies (6 atoms, 108 k-points, with a search for the band edges over many further k-points): 26 s on 16 vCPUs (AMD EPYC).", "Together these used 16 vCPU-minutes."]}}